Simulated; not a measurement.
{"series": "Loss of NiPr2 from Mg(NiPr2)Z as a radical, in the gas", "what_changes": "the ligand Z, which stays", "about": "These values are gathered from the members' own records, and the series may have further members that aren't given here. A pair of members is compared in the methods that have both. The methods disagree on it if two put it in opposite orders, each by more than any stated margin, and it's otherwise too close to tell if one is within that margin. Signs are counted likewise. A percentage is null where the mean size is within the margin. Agreement between methods doesn't show that they're right.", "quantities": [{"quantity": "the reaction's enthalpy at 298 K, in kJ/mol", "methods_and_checks": ["Single points, in Gaussian bases, on PBE0-D3(BJ) structures, with shared vibrational and spin–orbit terms. CCSD(T) is in a triple-zeta basis, with MP2's correction to quadruple zeta. A member may never have been made. The check that follows covers only the members that are marked as within it. On 36 measured main-group bond enthalpies (nearly all to H, halogens or alkyls, and none of them to Ga or In), ωB97M-V is off by a mean of 10 kJ/mol (3.1%), and passes the marks that were set beforehand."], "members": [{"member": "MgCp(NiPr2) (Z = Cp)", "ωB97M-V": 306.9, "PBE0-D3(BJ)": 280.5, "r²SCAN-D4": 272.5, "ωB97M(2)": 292.0, "CCSD(T)": 304.0}, {"member": "MgCl(NiPr2) (Z = Cl)", "ωB97M-V": 303.6, "PBE0-D3(BJ)": 281.0, "r²SCAN-D4": 273.5, "ωB97M(2)": 292.1, "CCSD(T)": 306.1}, {"member": "Mg(NiPr2)2 (Z = NiPr2, diisopropylamido)", "ωB97M-V": 314.9, "PBE0-D3(BJ)": 289.0, "r²SCAN-D4": 278.3, "ωB97M(2)": 301.2, "CCSD(T)": 312.2}], "agreement": {"margin": 4.0, "all methods": {"on_each_member's_sign": {"agree": 3, "disagree": 0}, "on_each_pair's_order": {"agree": 2, "disagree": 0, "too_close_to_tell": 1}}, "PBE0-D3(BJ) against ωB97M-V": {"on_each_member's_sign": {"agree": 3, "disagree": 0}, "on_each_pair's_order": {"agree": 2, "disagree": 0, "too_close_to_tell": 1}, "mean_difference": -25.0, "mean_absolute_difference_as_percent_of_the_mean_size": 8.1, "mean_absolute_difference_in_changes_between_members_as_percent_of_their_mean_size": 33.6}, "r²SCAN-D4 against ωB97M-V": {"on_each_member's_sign": {"agree": 3, "disagree": 0}, "on_each_pair's_order": {"agree": 2, "disagree": 0, "too_close_to_tell": 1}, "mean_difference": -33.7, "mean_absolute_difference_as_percent_of_the_mean_size": 10.9, "mean_absolute_difference_in_changes_between_members_as_percent_of_their_mean_size": 57.5}, "ωB97M(2) against ωB97M-V": {"on_each_member's_sign": {"agree": 3, "disagree": 0}, "on_each_pair's_order": {"agree": 2, "disagree": 0, "too_close_to_tell": 1}, "mean_difference": -13.4, "mean_absolute_difference_as_percent_of_the_mean_size": 4.3, "mean_absolute_difference_in_changes_between_members_as_percent_of_their_mean_size": 30.1}, "CCSD(T) against ωB97M-V": {"on_each_member's_sign": {"agree": 3, "disagree": 0}, "on_each_pair's_order": {"agree": 2, "disagree": 0, "too_close_to_tell": 1}, "mean_difference": -1.03, "mean_absolute_difference_as_percent_of_the_mean_size": 0.9, "mean_absolute_difference_in_changes_between_members_as_percent_of_their_mean_size": 47.8}}}, {"quantity": "the length of the bond that breaks, in Å", "methods_and_checks": ["Relaxed in PBE0-D3(BJ), in the DFT code. On 33 measured gas-phase bond lengths, PBE0-D3(BJ) is off by a mean of 0.009 Å (0.5%), and passes the marks that were set beforehand."], "members": [{"member": "MgCp(NiPr2) (Z = Cp)", "PBE0-D3(BJ)": 1.916}, {"member": "MgCl(NiPr2) (Z = Cl)", "PBE0-D3(BJ)": 1.897}, {"member": "Mg(NiPr2)2 (Z = NiPr2, diisopropylamido)", "PBE0-D3(BJ)": 1.913}]}]}